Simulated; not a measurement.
{"material": "amorphous SiO₂/largely crystalline HfO₂ with an oxide layer of 50% Ba and 50% Mg, at 10.9×10¹⁴ cations/cm²", "family": "thinner and thicker dipole layers between amorphous silica and largely crystalline hafnia", "design": {"dopant": "Ba", "codopant": "Mg", "share": 50, "cations": 12}, "added_cations_1e14_per_cm2": {"Ba": 5.44, "Mg": 5.44}, "method": "Learned potentials made this structure. NEP89 quenched the two films, and PET-MAD relaxed them, and then, with every mass set to 25 u, melted the middle of the stack at 5000 K, held it at 3200 K for 4.5 ps, cooled it to 1400 K in 9 ps and then to 100 K, and relaxed it. r²SCAN at 500 eV (PAW, Γ point, dipole correction) then relaxed it for up to 12 steps, towards 0.12 eV/Å. Atoms tagged 0 stayed where the potentials put them, and those tagged 2 moved as one body. The undoped stacks' and crystalline oxides' values were calculated beforehand in the DFT code, with the same PAW files. A threshold shift is the vacuum step of a blank, which is the same stack with a layer of HfO₂, less this stack's. The blank's layer has as many cations as this one. What HSE06 adds to the blank is taken from a blank with eight. No cell was tested for whether bonds still join the silica to the hafnia.", "check_against_measurements": "At this dose the method failed its check. With La, Al and Y, mean shifts from the blank were 0.37 V off, where predicting no shift gives 0.29, though the three came out in the measured order. From the stack with no layer, which wasn't the check's zero, they were 0.20 V off. The measured values were interpolated or scaled from other doses, and the other elements and quantities are unchecked at this one. No measured shift was compared for Ba. Measured with Mg alone, in other stacks: −0.2 V (Ritzenthaler et al., ICICDT 2015) and −0.5 V (Sato et al., VLSI Symposium 2008), both at unknown doses.", "limits": "There is no silicon channel, gate metal or fixed charge, and the layer was put at the interface by hand. The potentials have no explicit long-range electrostatics. PET-MAD's energies favour large dipoles more than r²SCAN's do, so it probably exaggerates differences between layers. The slab's free faces can set its gap. The melt's height is fixed by an assumed volume for each oxide, which the added thickness mostly repeats.", "note": "This is one small glass. Its step scatters from glass to glass by 0.6 to 1.2 V, depending on the layer, so only the mean of many is a prediction. A state's shares are as the DFT code divides it among the atoms, and another division would give other shares.", "zero_of_the_shifts": "The blank only adds HfO₂ to HfO₂, which should shift nothing, yet its vacuum step lies 0.41 ± 0.05 V from that of the stack with no layer, for an unknown cause. So the zero of these shifts is unsure by about that much, and those from the blank were mostly more negative than the measured ones.", "threshold_shift_of_all_cells_V": {"mean": -1.386, "standard_error": 0.094, "cells": 127, "mean_from_the_stack_with_no_layer": -0.976}, "r2SCAN": {"vacuum_step_hafnia_less_silica_eV": 0.393, "slab_gap_eV": 3.669, "highest_filled_state_shares": {"O": 0.95, "Si": 0.0, "Hf": 0.05, "Mg": 0.0, "Ba": 0.0}, "lowest_empty_state_shares": {"O": 0.65, "Si": 0.15, "Hf": 0.01, "Mg": 0.09, "Ba": 0.09}, "threshold_shift_V": -1.423, "largest_force_left_eV_per_angstrom": 0.099, "dopants": {"Ba": {"effective_coordination_number": 5.46, "oxygen_bond_angstrom": 2.675, "share_of_its_oxygens_on_Si": 0.55, "share_of_its_oxygens_on_Hf": 0.52}, "Mg": {"effective_coordination_number": 3.9, "oxygen_bond_angstrom": 1.997, "share_of_its_oxygens_on_Si": 0.52, "share_of_its_oxygens_on_Hf": 0.57}}, "Si_O_Si_bridges": 40, "oxygens_on_one_Si": 16, "O_O_bonds": 0}, "structure_from_the_learned_potentials": {"cell_angstrom": [10.5, 10.5, 30.0], "elements": "O Si O Si O O Si Si O Si O Si O O O O Si O O O O Si Si O O O Si O O O O O Si O O O O Si O O O O Si O O Si Si Si O O O Si O O Si O O O O O O Si Si O O O O O Si Si Si Si O Hf O O Hf O O O Hf Hf O O O Hf O Hf O Hf O O Hf O O O O Hf O O O O O Hf Hf O O Hf Hf O O Hf Hf O Hf O O Hf O O O O O O O O Hf O Hf O Hf O O O O O O Hf O O O Hf Hf Hf O Mg O O Ba Ba Ba O Mg O O O Ba O O Mg O Mg Ba O O Mg Mg Ba", "tags": "001110000111110001010111100110010101011101101011111100110110000000000011112222222112121111212222121111112121222222222121111222211122121211112111111111111111111111111111", "positions_angstrom": [[10.264, 2.8, 5.447], [2.263, 7.018, 6.991], [1.873, 5.82, 10.809], [7.902, 2.223, 10.883], [3.641, 7.739, 11.009], [3.798, 2.827, 8.236], [10.419, 5.594, 7.487], [8.931, 3.667, 5.956], [3.517, 6.931, 5.988], [10.42, 3.297, 16.293], [4.849, 1.395, 10.123], [3.824, 2.584, 9.817], [9.059, 0.528, 19.39], [5.491, 9.536, 10.85], [2.628, 7.058, 8.572], [5.298, 7.05, 7.812], [6.586, 6.3, 8.404], [8.25, 2.246, 12.428], [7.691, 7.498, 8.469], [9.196, 6.484, 10.683], [1.378, 5.684, 6.808], [9.559, 6.283, 15.878], [4.213, 9.082, 11.766], [9.249, 2.587, 10.0], [0.539, 0.2, 10.922], [4.754, 1.205, 6.295], [3.985, 2.627, 6.632], [7.353, 0.818, 10.24], [5.469, 7.491, 17.563], [5.816, 10.239, 8.265], [1.142, 0.468, 6.077], [9.497, 2.074, 16.788], [9.658, 3.0, 8.517], [3.066, 10.294, 11.755], [2.437, 2.69, 6.083], [1.276, 1.519, 12.858], [10.167, 6.987, 8.263], [5.779, 4.582, 10.86], [4.299, 3.956, 10.51], [4.659, 8.678, 13.238], [7.506, 3.908, 5.169], [1.212, 8.284, 10.501], [5.905, 0.214, 9.823], [3.308, 9.922, 7.387], [5.698, 5.029, 12.381], [5.055, 7.336, 6.225], [0.391, 9.497, 9.847], [9.054, 7.422, 9.394], [6.21, 5.793, 9.882], [6.827, 3.382, 10.556], [9.358, 8.998, 9.789], [1.469, 3.057, 13.522], [1.452, 8.335, 6.483], [1.031, 9.946, 8.484], [2.363, 7.168, 10.16], [2.42, 2.087, 10.5], [5.306, 8.948, 6.001], [2.958, 3.282, 14.024], [1.108, 3.58, 17.328], [5.923, 6.235, 5.359], [10.247, 4.506, 8.669], [1.723, 9.815, 7.062], [6.281, 4.722, 5.93], [6.855, 5.044, 7.42], [4.933, 3.802, 6.002], [8.547, 2.899, 7.338], [9.44, 5.187, 6.265], [0.447, 2.175, 7.932], [0.943, 2.064, 6.362], [4.836, 10.209, 6.96], [1.913, 0.895, 11.48], [7.43, 10.29, 15.307], [2.577, 2.757, 19.976], [4.725, 5.661, 17.012], [0.656, 6.285, 24.767], [0.651, 8.727, 24.829], [9.406, 2.339, 24.406], [2.402, 6.334, 22.809], [4.152, 6.284, 24.766], [2.403, 1.087, 22.825], [2.402, 7.58, 24.398], [2.319, 0.41, 20.125], [5.802, 5.203, 19.017], [9.403, 9.059, 23.016], [0.788, 5.184, 21.195], [5.905, 2.339, 24.406], [0.739, 9.793, 16.23], [1.042, 4.077, 19.368], [5.907, 2.334, 19.881], [2.324, 7.054, 20.669], [5.9, 6.338, 22.808], [2.395, 8.851, 19.515], [0.655, 4.922, 23.29], [2.403, 3.805, 23.009], [7.654, 8.727, 24.831], [0.654, 3.484, 24.825], [7.621, 10.208, 21.257], [9.403, 7.583, 24.399], [3.635, 9.316, 16.513], [4.386, 7.541, 20.249], [7.91, 7.48, 20.408], [1.852, 8.114, 14.002], [2.087, 5.991, 19.071], [9.364, 5.978, 20.734], [4.153, 10.174, 23.307], [0.21, 7.633, 20.546], [9.406, 6.335, 22.812], [4.329, 8.906, 18.533], [7.655, 10.175, 23.309], [5.905, 3.81, 23.012], [7.655, 1.042, 24.784], [2.404, 2.337, 24.407], [0.653, 10.174, 23.307], [9.407, 3.805, 23.007], [7.657, 4.921, 23.288], [0.657, 1.04, 24.783], [4.152, 8.725, 24.827], [9.237, 9.214, 20.341], [4.155, 1.039, 24.782], [7.614, 5.007, 21.152], [0.492, 10.36, 21.138], [9.557, 8.735, 18.415], [5.742, 4.961, 15.53], [5.905, 9.063, 23.019], [7.657, 3.484, 24.821], [5.904, 1.091, 22.825], [5.903, 7.581, 24.398], [6.802, 8.777, 15.232], [9.948, 0.134, 17.571], [3.964, 0.456, 18.831], [4.153, 4.921, 23.29], [2.402, 9.06, 23.016], [9.861, 5.46, 18.89], [9.404, 1.086, 22.826], [4.291, 5.056, 21.143], [7.652, 6.287, 24.762], [4.129, 10.346, 21.229], [4.422, 3.642, 19.677], [9.986, 3.133, 20.022], [6.167, 9.561, 19.031], [4.153, 3.482, 24.823], [1.97, 8.192, 15.887], [5.869, 0.422, 20.461], [6.022, 6.39, 20.627], [0.424, 2.714, 14.802], [4.96, 9.403, 15.023], [9.494, 6.629, 14.3], [8.252, 6.767, 16.648], [6.96, 6.632, 13.992], [10.149, 8.66, 13.07], [5.586, 2.923, 13.997], [3.255, 6.532, 16.009], [0.268, 7.155, 18.429], [0.462, 6.888, 16.509], [6.044, 0.667, 15.102], [1.173, 0.786, 18.554], [2.885, 1.553, 16.78], [4.036, 3.846, 17.744], [9.526, 4.608, 16.014], [9.538, 1.646, 13.683], [8.029, 10.269, 16.814], [7.365, 8.349, 17.389], [3.123, 5.958, 13.28], [8.637, 0.08, 14.257], [0.757, 4.133, 12.606], [9.757, 1.508, 20.93], [0.108, 5.107, 11.034], [7.916, 3.544, 18.469]]}, "structure_after_r2SCAN": {"cell_angstrom": [10.5, 10.5, 30.0], "elements": "O Si O Si O O Si Si O Si O Si O O O O Si O O O O Si Si O O O Si O O O O O Si O O O O Si O O O O Si O O Si Si Si O O O Si O O Si O O O O O O Si Si O O O O O Si Si Si Si O Hf O O Hf O O O Hf Hf O O O Hf O Hf O Hf O O Hf O O O O Hf O O O O O Hf Hf O O Hf Hf O O Hf Hf O Hf O O Hf O O O O O O O O Hf O Hf O Hf O O O O O O Hf O O O Hf Hf Hf O Mg O O Ba Ba Ba O Mg O O O Ba O O Mg O Mg Ba O O Mg Mg Ba", "tags": "001110000111110001010111100110010101011101101011111100110110000000000011112222222112121111212222121111112121222222222121111222211122121211112111111111111111111111111111", "positions_angstrom": [[10.264, 2.8, 5.447], [2.263, 7.018, 6.991], [1.832, 5.796, 10.777], [7.912, 2.193, 10.88], [3.634, 7.697, 10.963], [3.798, 2.827, 8.236], [10.419, 5.594, 7.487], [8.931, 3.667, 5.956], [3.517, 6.931, 5.988], [10.378, 3.192, 16.198], [4.854, 1.389, 10.122], [3.817, 2.566, 9.814], [9.019, 0.39, 19.246], [5.473, 9.504, 10.821], [2.628, 7.058, 8.572], [5.298, 7.05, 7.812], [6.586, 6.3, 8.404], [8.281, 2.224, 12.419], [7.691, 7.498, 8.469], [9.18, 6.479, 10.681], [1.378, 5.684, 6.808], [9.518, 6.159, 15.757], [4.19, 9.034, 11.725], [9.244, 2.55, 9.982], [0.512, 0.19, 10.891], [4.754, 1.205, 6.295], [3.985, 2.627, 6.632], [7.35, 0.785, 10.259], [5.376, 7.329, 17.444], [5.816, 10.239, 8.265], [1.142, 0.468, 6.077], [9.439, 1.951, 16.614], [9.658, 3.0, 8.517], [3.051, 10.247, 11.677], [2.437, 2.69, 6.083], [1.288, 1.448, 12.822], [10.167, 6.987, 8.263], [5.784, 4.549, 10.84], [4.296, 3.94, 10.497], [4.624, 8.635, 13.192], [7.506, 3.908, 5.169], [1.19, 8.265, 10.485], [5.899, 0.199, 9.83], [3.308, 9.922, 7.387], [5.704, 4.984, 12.358], [5.055, 7.336, 6.225], [0.376, 9.481, 9.835], [9.051, 7.415, 9.393], [6.213, 5.766, 9.868], [6.836, 3.351, 10.546], [9.345, 8.991, 9.768], [1.499, 2.97, 13.487], [1.452, 8.335, 6.483], [1.031, 9.946, 8.484], [2.335, 7.145, 10.154], [2.413, 2.054, 10.469], [5.306, 8.948, 6.001], [3.001, 3.147, 13.972], [1.065, 3.452, 17.226], [5.923, 6.235, 5.359], [10.247, 4.506, 8.669], [1.723, 9.815, 7.062], [6.281, 4.722, 5.93], [6.855, 5.044, 7.42], [4.933, 3.802, 6.002], [8.547, 2.899, 7.338], [9.44, 5.187, 6.265], [0.447, 2.175, 7.932], [0.943, 2.064, 6.362], [4.836, 10.209, 6.96], [1.901, 0.853, 11.438], [7.346, 10.204, 15.256], [2.533, 2.592, 19.851], [4.611, 5.501, 16.922], [0.609, 6.128, 24.606], [0.604, 8.569, 24.668], [9.359, 2.182, 24.245], [2.355, 6.177, 22.648], [4.105, 6.126, 24.605], [2.356, 0.929, 22.664], [2.355, 7.423, 24.237], [2.27, 0.276, 19.986], [5.731, 5.035, 18.869], [9.356, 8.902, 22.855], [0.755, 5.054, 21.038], [5.858, 2.181, 24.246], [0.638, 9.663, 15.998], [1.018, 3.938, 19.25], [5.867, 2.176, 19.739], [2.262, 6.904, 20.547], [5.853, 6.181, 22.647], [2.335, 8.706, 19.378], [0.608, 4.764, 23.13], [2.356, 3.647, 22.848], [7.607, 8.57, 24.67], [0.607, 3.326, 24.664], [7.573, 10.05, 21.099], [9.356, 7.425, 24.238], [3.536, 9.183, 16.401], [4.323, 7.383, 20.13], [7.856, 7.333, 20.225], [1.805, 7.979, 13.844], [2.046, 5.864, 18.923], [9.312, 5.845, 20.578], [4.106, 10.016, 23.146], [0.164, 7.495, 20.406], [9.359, 6.177, 22.651], [4.259, 8.755, 18.423], [7.608, 10.017, 23.148], [5.858, 3.652, 22.851], [7.608, 0.884, 24.623], [2.357, 2.179, 24.246], [0.606, 10.016, 23.146], [9.36, 3.647, 22.846], [7.61, 4.764, 23.127], [0.61, 0.882, 24.622], [4.104, 8.568, 24.666], [9.197, 9.076, 20.19], [4.108, 0.882, 24.621], [7.564, 4.862, 20.978], [0.454, 10.23, 20.978], [9.554, 8.604, 18.266], [5.656, 4.805, 15.467], [5.858, 8.906, 22.858], [7.61, 3.326, 24.66], [5.857, 0.933, 22.664], [5.856, 7.424, 24.237], [6.718, 8.696, 15.194], [9.916, -0.002, 17.432], [3.916, 0.306, 18.681], [4.106, 4.763, 23.129], [2.355, 8.902, 22.855], [9.828, 5.323, 18.742], [9.357, 0.928, 22.665], [4.245, 4.886, 20.992], [7.605, 6.129, 24.601], [4.085, 10.192, 21.063], [4.383, 3.472, 19.549], [9.96, 2.994, 19.88], [6.116, 9.388, 18.886], [4.106, 3.325, 24.662], [1.905, 8.071, 15.726], [5.832, 0.265, 20.314], [5.971, 6.242, 20.476], [0.442, 2.629, 14.735], [4.892, 9.319, 14.981], [9.45, 6.478, 14.167], [8.206, 6.677, 16.5], [6.899, 6.533, 14.03], [10.06, 8.588, 13.043], [5.646, 2.81, 13.907], [3.188, 6.406, 15.862], [0.258, 7.015, 18.309], [0.416, 6.768, 16.375], [5.961, 0.585, 15.079], [1.137, 0.637, 18.386], [2.86, 1.428, 16.641], [3.931, 3.686, 17.632], [9.474, 4.49, 15.904], [9.494, 1.561, 13.743], [7.97, 10.18, 16.743], [7.293, 8.232, 17.313], [3.147, 5.825, 13.209], [8.522, -0.016, 14.167], [0.832, 4.089, 12.592], [9.701, 1.375, 20.785], [0.086, 5.121, 11.128], [7.869, 3.4, 18.368]]}, "run_times": ["melt and quench of 2 cells with the learned potential PET-MAD, 64 runs (168 atoms): 2,081 to 5,093 s each on 4 vCPUs (AMD EPYC, Intel Xeon).", "r²SCAN relaxation, 127 runs (168 atoms): 87 to 958 s each on 16 vCPUs (AMD EPYC, Intel Xeon).", "HSE06 single point, 4 runs (168 atoms): 447 to 773 s each on 16 vCPUs (AMD EPYC, Intel Xeon)."]}